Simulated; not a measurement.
{"material": "amorphous Al₄₁Si₃₅Ba₂₄ oxide", "nominal_atomic_percent": {"Al": 16.05, "Ba": 9.39, "O": 60.86, "Si": 13.7}, "how_its_cells_were_made": "The learned potential PET-MAD-S 1.6 cooled 6 melts of about 100 atoms (starting temperature 4000 to 4500 K) at 87 to 99 K/ps, with its pressure corrected to DFT's, to 45% of their starting temperature, and then to 300 K in a few ps. VASP, in r²SCAN+rVV10 without spin, then relaxed each glass's atoms and volume at 0 K. Springs kept the hot anions from pairing. So fast a quench leaves more disorder than a real glass has, and the composition may really crystallise or unmix.", "cell": "Number 6 of 6. One cell's values scatter about the glass's.", "atoms_in_the_cell": {"Al": 16, "Ba": 9, "O": 61, "Si": 14}, "structure": {"method": "A learned potential's quench, last relaxed in r²SCAN+rVV10 by our DFT code.", "cubic_cell_side_angstrom": 11.279, "positions_angstrom": {"Al": [[0.38, 2.81, 3.24], [7.41, 2.03, 7.32], [5.84, 11.27, 8.91], [7.97, 6.78, 7.01], [7.91, 0.63, 2.71], [1.78, 4.09, 10.06], [10.49, 7.38, 0.13], [1.33, 11.1, 2.76], [3.87, 2.67, 8.14], [3.56, 7.81, 6.12], [9.9, 4.83, 1.49], [5.18, 0.74, 6.24], [1.08, 1.66, 9.97], [7.58, 5.61, 0.22], [8.7, 7.0, 3.72], [0.31, 1.17, 7.15]], "Ba": [[6.93, 4.26, 4.57], [0.47, 6.17, 3.94], [9.96, 4.06, 8.63], [9.13, 9.77, 5.58], [9.12, 10.86, 10.12], [4.92, 9.76, 3.46], [4.9, 7.65, 10.09], [1.82, 9.58, 8.89], [3.45, 3.2, 2.17]], "O": [[1.34, 5.28, 8.88], [8.35, 0.76, 4.46], [6.15, 2.16, 6.11], [5.26, 8.03, 6.1], [1.38, 1.55, 2.6], [0.46, 6.58, 1.06], [6.3, 2.4, 0.43], [8.59, 1.19, 1.03], [9.94, 8.25, 3.41], [6.75, 5.37, 9.99], [10.19, 9.32, 7.95], [4.66, 1.03, 8.01], [2.72, 10.49, 1.82], [1.67, 0.34, 10.92], [4.78, 7.29, 2.33], [5.44, 9.64, 8.34], [7.46, 2.51, 2.77], [0.05, 4.06, 2.09], [6.17, 0.25, 2.04], [3.06, 6.97, 7.59], [7.39, 0.49, 8.18], [4.11, 1.03, 0.56], [2.56, 2.61, 9.37], [9.77, 8.84, 0.76], [6.13, 10.5, 5.96], [11.07, 10.44, 2.35], [11.06, 7.78, 9.83], [6.61, 5.3, 1.75], [0.49, 7.3, 7.38], [0.33, 3.17, 10.43], [8.8, 2.62, 6.39], [7.11, 7.53, 3.26], [4.91, 3.99, 8.61], [10.42, 0.65, 6.0], [10.22, 2.6, 4.14], [2.7, 7.42, 11.16], [2.57, 6.03, 2.34], [8.65, 6.66, 5.41], [1.62, 10.52, 4.38], [3.83, 0.36, 5.21], [3.71, 10.02, 10.57], [8.44, 10.21, 2.65], [2.47, 4.8, 0.18], [7.45, 3.24, 8.6], [1.57, 3.54, 4.41], [8.54, 3.89, 0.64], [9.33, 6.66, 8.14], [1.76, 0.27, 6.92], [1.56, 5.23, 6.27], [4.54, 5.02, 3.79], [0.54, 2.89, 6.85], [3.17, 7.27, 4.49], [6.85, 7.39, 0.53], [7.49, 8.47, 7.21], [9.36, 6.03, 0.17], [2.91, 9.39, 6.35], [9.28, 5.59, 2.93], [6.84, 5.49, 7.37], [11.21, 0.94, 8.85], [6.27, 11.27, 10.61], [3.16, 3.08, 6.59]], "Si": [[6.44, 4.52, 8.65], [2.05, 6.29, 0.76], [2.49, 10.81, 5.68], [6.35, 6.89, 1.99], [5.75, 0.86, 0.59], [1.65, 6.17, 7.6], [3.83, 6.35, 3.33], [6.06, 9.17, 6.91], [10.48, 7.8, 8.32], [1.76, 3.59, 6.02], [9.45, 1.7, 5.2], [3.04, 11.03, 0.32], [7.75, 2.59, 1.19], [9.81, 9.46, 2.27]]}}, "density": {"method": "The volume that VASP's r²SCAN+rVV10 gave after the learned potential's quench.", "known_error": "It was 4% from the measured density (root mean square) in 45 oxide glasses and dense films.", "g_per_cm3": 3.51}, "thermal_conductivity": {"method": "Calculated by the harmonic theory of Allen and Feldman, in r²SCAN+rVV10 without spin, by our plane-wave PAW DFT code. That relaxed the cell's atoms again at its volume, to 0.003 eV/Å, and found its force constants by perturbation theory, at 500 eV and Γ. They were interpolated to 4×4×4 wavevectors, with the long-ranged forces of the Born charges. A mode's diffusivity sums its couplings to the others by the heat flux, and we gave that sum's delta function a Gaussian's standard deviation of 1.3 meV, which is four spacings of the lower half of the modes. The modes have Bose–Einstein statistics, and the structure is frozen at every temperature. Anharmonicity, the long free paths of sound waves, any electrons' heat and a film's interfaces are left out.", "known_error": "It usually reads low, and it failed its check on films. For about 55 bulk oxide glasses at room temperature, it gave a median 0.8 of the measured value, and 0.65 to 1.1 for eight in ten. About a quarter of those were measured as diffusivities, which we multiplied by our own heat capacities. For 19 oxide and nitride films the median was 0.8 too, but that range was 0.5 to 1.6, and it predicted the changes between one laboratory's films no better than assuming none. In–Zn and In–Ga–Zn oxides read 0.45 to 0.75, and no oxide of Hf or Zr could be checked. Other temperatures are nearly unchecked, and the cold values can be much lower still, as Si₃N₄'s was at 100 K.", "at_300_k_w_per_m_k": 0.749, "along_x_y_and_z_at_300_k_w_per_m_k": [0.723, 0.735, 0.788], "by_temperature_w_per_m_k": {"100 K": 0.385, "150 K": 0.527, "200 K": 0.625, "250 K": 0.696, "300 K": 0.749, "400 K": 0.818, "500 K": 0.861, "600 K": 0.888}}, "dielectric_response": {"method": "Perturbation theory in r²SCAN+rVV10 by our DFT code, on a shifted 2×2×2 mesh, with the ions' part from the harmonic modes at Γ. One soft mode can dominate that part in a cell.", "known_error": "These weren't themselves checked against measurements. In 356 oxide cells both constants were a median 2% above those of a method in VASP, whose static constant erred by about 25% against measured oxides. That one was 1.6 to 1.8 times too high for five of nine films with much La or Zr, and only 0.4 to 0.6 of the four highest measured constants, those of Nb₂O₅, SrTa₂O₆, LaLuO₃ and a bismuth borate.", "electronic_dielectric_constant": 2.64, "static_dielectric_constant": 8.24, "mean_born_charges_e": {"Al": 2.63, "Ba": 2.64, "O": -1.77, "Si": 3.03}}, "run_times": ["r²SCAN+rVV10 relaxation, perturbation theory with a field and Allen–Feldman sums in our DFT code (100 atoms): 487 s on 16 vCPUs (AMD EPYC)."]}